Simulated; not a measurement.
{"formula": "BiInAl2S6", "space_group": "C2/c", "property": "refractive index and optical absorption", "method": {"name": "r²SCAN by independent particles, moved to HSE06's gap, without excitons, local fields, phonons or spin–orbit coupling", "program": "dft", "known_error": "In our tests on 54 crystals with direct gaps over 1.2 eV, it missed the refractive index measured below the gap by 3% on average, while Abbe numbers were about a quarter too high, and absorption near the edge was often only half the measured."}, "notes": ["If p, d or f levels of Bi form a band edge, spin–orbit coupling mixes them, which can brighten a weak or forbidden transition, though not one that parity forbids, and can shrink the spread between polarisations.", "The onsets share the error of HSE06's gap. In our tests on 150 semiconductors to which it gave 1 to 4 eV, HSE06 missed the measured gap by 0.3 eV on average, and was up to about 1 eV too narrow in ionic ones.", "Coordinates of k are in the reciprocal axes of the conventional cell."], "caution": "Some of these results are doubtful; see the notes after them.", "structure": {"cell": {"a": 12.234, "b": 11.726, "c": 6.556, "beta": 101.14}, "sites": [["Bi", "4e", 0, 0.1017, 0.25], ["In", "4e", 0, 0.7136, 0.25], ["Al", "8f", 0.1892, 0.4137, 0.2978], ["S", "8f", 0.1226, 0.1018, 0.6537], ["S", "8f", 0.1267, 0.2598, 0.1056], ["S", "8f", 0.1386, 0.4256, 0.6134]], "relaxed_in": "r²SCAN", "starting_structure": "a calculated one from the Alexandria database"}, "values": {"refractive_index_at_long_wavelengths": 2.58, "electronic_permittivity": 6.66, "refractive_index_at_589_nm": 2.79, "refractive_index_at_589_nm_by_polarisation": {"at 39° from c": 2.72, "along b": 2.8, "at 50° from a": 2.84}, "birefringence_at_long_wavelengths": 0.084, "birefringence_at_589_nm": 0.122, "abbe_number": null, "onset_of_direct_absorption_at_1_per_μm_eV": 2.64, "onset_above_band_gap_eV": 0.42, "onset_of_direct_absorption_at_10_per_μm_eV": 3.21, "direct_absorption_at_589_nm_per_μm": 0, "efficiency_of_an_ideal_solar_cell_0.5_μm_thick_by_direct_absorption_percent": 7.9}, "ground_state": {"method": "r²SCAN", "program": "dft", "energy_above_hull_meV_per_atom": 35, "magnetic_order": "none"}, "notes_on_the_results": {"notes": ["Every transition is moved up by 0.52 eV, which makes the least direct gap 2.59 eV, as in HSE06. The band gap in HSE06 is 2.22 eV, and without phonons nothing is absorbed between the two.", "The transition across r²SCAN's least direct gap, at a point near k = (0.59, 0, −0.41), is weak: its Kane energy 2|p|²/m is 0.29 eV, as a mean over polarisations. The first transition at that point whose mean Kane energy is 1 eV or more lies 1.46 eV higher.", "Some polarisation reaches 1 per μm at 2.60 eV, and at 2.82 eV all of them do, a spread of 0.22 eV. The first polarisation lies nearly perpendicular to the bc plane and the last along b, 90° apart.", "Up to 10 eV, the mean ε₂, smoothed, has a peak of 12 at 4.7 eV.", "The mean index rises by 0.2264 from 656 to 486 nm, for an Abbe number of 7.9, which doesn't count, since the crystal absorbs at or near those wavelengths.", "Sunlight (AM1.5G) offers 10.3 mA/cm² above the band gap of 2.22 eV, of which a film 500 nm thick on a mirror, with no reflection at its front, absorbs 4.6 by direct transitions. With only the radiative loss of a perfect absorber with that gap, a film's efficiency would be 7.9%. With so indirect a gap a real film also absorbs with a phonon's help, as silicon does, and could be far more efficient.", "Spin–orbit coupling, which is left out, narrows the least direct gap by 0.18 eV, and may move the onsets by as much.", "The remaining notes are on the crystal's structure and ground state.", "Spin–orbit coupling narrows the gap in r²SCAN little, if at all. In our tests on such compounds of Pb, Bi or Po, that gap was typically 20 to 30% narrower than HSE06's, which may itself be too wide."]}, "run_times": {"this_property": ["HSE06 single point with band energies (20 atoms, 24 k-points, bands at 5 k-points): 36 s on 16 vCPUs (AMD EPYC).", "r²SCAN single point with independent-particle optics, 2 runs (20 atoms, 40 k-points): 20 s (1 k-point for the optics, 34 empty bands) and 14 min (86 empty bands) on 4 vCPUs (AMD EPYC).", "Together these used 69 vCPU-minutes."]}}